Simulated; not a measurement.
{"material": "GaN with Gd on 33.3% of the cation sites, as a (0001) film at +3% biaxial strain", "wanted": "its permittivity, stiffness and piezoelectric constants", "series": ["GaN with 16 X on cation sites, in a cell of 48 formula units, as a film at +3% strain: the element X changes", "GaN with n Gd on cation sites, in a cell of 48 formula units, as a film at +3% strain: the number n changes", "GaN with 16 Gd on cation sites, in a cell of 48 formula units, as a film: the strain changes"], "method": "Plane-wave PAW DFT in our DFT code, at 0 K, in a neutral periodic cell of 48 formula units, Ga32Gd16N48, with a smooth cutoff centred at 570 eV (510 in HSE06). Structures were searched with the learned potential PET-MAD, and relaxed on the forces of r²SCAN+rVV10. The cations are in one fixed quasi-random arrangement. The film is a bulk cell with no surfaces, whose plane is held at this strain from the same composition's stress-free wurtzite phase (positive is tensile). Its height is free. The 4f shell of Gd is held in the core. Values in r²SCAN, PBEsol and LDA are each relaxed again in that functional, on its own lattice. Gaps are between the last filled and the first empty level on four k-points that include Γ, after a search for lower electronic states, and HSE06's are on the r²SCAN+rVV10 structures. Optical permittivities and Born charges are by perturbation theory, on k-points that our DFT code refines. The ions' harmonic response, the stiffness and the Berry phases are by finite differences on a shifted 2×2×2 k-mesh.", "definitions": "Permittivities are relative and at fixed strain, stiffnesses are at fixed field, and piezoelectric constants are the proper ones. All are those of one domain, with no part from moving walls, hopping defects or a change of phase. Axis 3 is c, from a cation to the anion that it bonds along c, and the tensors are averaged about it. d33f = e33/C33 and e31f = e31 − e33·C13/C33 are a clamped film's, kt² = e33²/(e33² + ε₀·ε33·C33), and the sound speed is the longitudinal one at open circuit. Stiffnesses are the slopes of the stress in the strained state, and C13 is that of σ3. The effective polar frequency is that at which one vibration with all the Born charges' strength would give the ions' part of the permittivity. The shifts are means along axis 3, for a field or a strain along it, and linearity is tested only there. Coordinations are Hoppe's effective ones.", "known_errors": ["Mean errors of r²SCAN+rVV10 against measurements at room temperature, with marks that were set beforehand: undoped wurtzites' stiffness, 5% on 15 values (mark 10%); undoped wurtzites' piezoelectric constants, 17% on 6 values (mark 20%); undoped wurtzites' static permittivity, 8% on 5 values (mark 15%); d33 in wurtzite alloys other than AlScN, 57% on 4 values (mark 30%), which misses; their gain in d33, 37% on 6 changes with doping (mark 50%); wurtzites' optical permittivity, 12% on 11 values (mark 10%) and 37% on 5 changes with doping (mark 50%), which misses.", "For GaN alone, the sizes were off by these amounts: static permittivity +0 to +1% (2 values); stiffness −2 to +5% (5 values); optical permittivity +1% (1 value).", "Most alloys' measured values are films' or resonators', and laboratories differ by up to about half, so that error may not all be the method's. Strained films, GaN's piezoelectric constants and hosts other than AlN, GaN and ZnO weren't checked against measurements.", "Against denser k-meshes, in three alloys, the semilocal permittivities, stiffnesses and e33 moved by 0.2% at most, and the shears' e by under 2%.", "In 8 polar cells VASP, along our DFT code's patterns of shifts, differed on average by 12.6% in the ions' part of ε33, 1.2% in e33 and 0.3% in C33.", "In 12 nitride alloys, the standard deviation between two or three quasi-random arrangements was 0 to 8% in e33, 1 to 12% in d33f and 0 to 5% in ε33."], "phases": {"wurtzite": {"static_permittivity_33": {"r²SCAN+rVV10": 16.81, "r²SCAN": 17.07, "PBEsol": 18.01, "LDA": 17.31}, "static_permittivity_11": {"r²SCAN+rVV10": 13.1, "r²SCAN": 13.36, "PBEsol": 13.66, "LDA": 13.19}, "optical_permittivity_33": {"r²SCAN+rVV10": 6.36, "r²SCAN": 6.34, "PBEsol": 7.05, "LDA": 6.88}, "optical_permittivity_11": {"r²SCAN+rVV10": 6.43, "r²SCAN": 6.4, "PBEsol": 7.02, "LDA": 6.91}, "e33_C_per_m2": {"r²SCAN+rVV10": 2.01, "r²SCAN": 1.96, "PBEsol": 2.12, "LDA": 2.17}, "e31_C_per_m2": {"r²SCAN+rVV10": -0.46, "r²SCAN": -0.41, "PBEsol": -0.46, "LDA": -0.51}, "e15_C_per_m2": {"r²SCAN+rVV10": -0.18, "r²SCAN": -0.15, "PBEsol": -0.16, "LDA": -0.19}, "d33f_pm_per_V": {"r²SCAN+rVV10": 9.71, "r²SCAN": 9.62, "PBEsol": 11.06, "LDA": 10.53}, "e31f_C_per_m2": {"r²SCAN+rVV10": -1.44, "r²SCAN": -1.36, "PBEsol": -1.54, "LDA": -1.62}, "thickness_coupling_kt2_percent": {"r²SCAN+rVV10": 11.6, "r²SCAN": 11.1, "PBEsol": 12.8, "LDA": 13.0}, "C33_GPa": {"r²SCAN+rVV10": 207, "r²SCAN": 203, "PBEsol": 192, "LDA": 206}, "C11_GPa": {"r²SCAN+rVV10": 204, "r²SCAN": 200, "PBEsol": 197, "LDA": 211}, "C12_GPa": {"r²SCAN+rVV10": 104, "r²SCAN": 98, "PBEsol": 99, "LDA": 107}, "C13_GPa": {"r²SCAN+rVV10": 101, "r²SCAN": 98, "PBEsol": 98, "LDA": 106}, "C44_GPa": {"r²SCAN+rVV10": 70, "r²SCAN": 70, "PBEsol": 67, "LDA": 70}, "sound_speed_along_c_km_per_s": {"r²SCAN+rVV10": 5.87, "r²SCAN": 5.83, "PBEsol": 5.69, "LDA": 5.82}, "gap_eV": {"r²SCAN+rVV10": 1.84, "r²SCAN": 1.84, "PBEsol": 1.44, "LDA": 1.6, "HSE06": 2.6}, "lattice_constants_A": {"r²SCAN+rVV10": [3.506, 5.196], "r²SCAN": [3.515, 5.214], "PBEsol": [3.507, 5.182], "LDA": [3.474, 5.133]}, "what_explains_them_in_r²SCAN+rVV10": {"c_over_a": 1.482, "mean_u": 0.4012, "least_and_most_buckling_of_a_column_A": [0.19, 0.67], "volume_per_cation_site_A3": 27.66, "density_g_per_cm3": 6.778, "by_element": {"Ga": {"coordination": 3.9, "bond_A": 1.996, "bader_charge_e": 1.6, "born_charge_11_33_e": [2.78, 2.81], "shift_against_N_pm_per_MV_per_cm": 0.4, "shift_against_N_pm_per_percent_of_strain": 1.09}, "Gd": {"coordination": 4.2, "bond_A": 2.294, "bader_charge_e": 1.9, "born_charge_11_33_e": [3.15, 3.6], "shift_against_N_pm_per_MV_per_cm": 0.69, "shift_against_N_pm_per_percent_of_strain": 2.24}, "N": {"coordination": 3.5, "bond_A": 2.048, "bader_charge_e": -1.7, "born_charge_11_33_e": [-2.9, -3.07]}}, "mean_stress_in_the_plane_GPa": 6.6, "effective_polar_frequency_11_33_per_cm": [432, 365], "ions'_part_of_the_permittivity_33": {"linear": 10.45, "between fields of ±1 MV/cm": 10.47}, "with_the_ions_clamped": {"e33_C_per_m2": -0.7, "C33_GPa": 318}, "ions'_part_of_e33_C_per_m2": {"linear": 2.71, "between strains of ±0.5%": 2.71}}}}, "changes": {"from": "GaN with Gd on 33.3% of the cation sites, as a (0001) film at 0% biaxial strain", "the wurtzite phase's static permittivity along c": {"r²SCAN+rVV10": 1.81, "r²SCAN": 1.92, "PBEsol": 2.22, "LDA": 2.01, "methods_agree_on_the_sign": "yes"}, "the wurtzite phase's e33, in C/m²": {"r²SCAN+rVV10": 0.42, "r²SCAN": 0.44, "PBEsol": 0.5, "LDA": 0.48, "methods_agree_on_the_sign": "yes"}, "the wurtzite phase's d33 with its plane clamped, in pm/V": {"r²SCAN+rVV10": 2.63, "r²SCAN": 2.79, "PBEsol": 3.34, "LDA": 2.97, "methods_agree_on_the_sign": "yes"}, "the wurtzite phase's thickness coupling kt², in %": {"r²SCAN+rVV10": 3.8, "r²SCAN": 3.9, "PBEsol": 4.6, "LDA": 4.4, "methods_agree_on_the_sign": "yes"}, "the wurtzite phase's C33, in GPa": {"r²SCAN+rVV10": -17, "r²SCAN": -19, "PBEsol": -18, "LDA": -18, "methods_agree_on_the_sign": "yes"}}, "r²SCAN+rVV10_structure_of_the_wurtzite_phase": {"cell_A": [[10.519, 0.0, 0.0], [0.0, 12.146, 0.0], [0.0, 0.0, 10.391]], "fractional_positions": {"Ga": "0.9985 0.0177 0.9996; 0.1674 0.2397 0.0014; 0.9968 0.1564 0.2520; 0.9908 0.0122 0.5051; 0.1402 0.2589 0.5035; 0.9911 0.1739 0.7536; 0.1620 0.4116 0.7548; 0.9884 0.6731 0.2621; 0.1476 0.9271 0.2611; 0.9852 0.4933 0.5151; 0.9923 0.6739 0.7448; 0.1557 0.9243 0.7531; 0.3318 0.1686 0.2691; 0.5104 0.4031 0.2673; 0.5191 0.2460 0.4997; 0.3423 0.4948 0.0121; 0.5040 0.7431 0.9980; 0.5218 0.9195 0.2617; 0.5203 0.7493 0.5085; 0.5088 0.9063 0.7471; 0.8315 0.2442 0.9984; 0.6752 0.1559 0.2641; 0.6796 0.9943 0.5076; 0.8321 0.2481 0.5076; 0.6782 0.1634 0.7457; 0.8281 0.4114 0.7517; 0.6524 0.4958 0.9997; 0.8414 0.9216 0.2631; 0.6838 0.5017 0.5096; 0.8275 0.7494 0.5122; 0.6760 0.6675 0.7519; 0.8438 0.9280 0.7452", "Gd": "0.1564 0.4068 0.2264; 0.9915 0.4955 0.9685; 0.1520 0.7607 0.0031; 0.1489 0.7575 0.4898; 0.3343 0.9976 0.0063; 0.5032 0.2567 0.0087; 0.3417 0.9969 0.4781; 0.3246 0.1650 0.7262; 0.5107 0.4165 0.7318; 0.3437 0.6754 0.2384; 0.3285 0.4891 0.4791; 0.3356 0.6695 0.7466; 0.6718 0.0013 0.9925; 0.8302 0.4079 0.2465; 0.8259 0.7620 0.9847; 0.6764 0.6670 0.2473", "N": "0.9955 0.0030 0.1925; 0.1647 0.2190 0.1919; 0.9890 0.1694 0.4426; 0.1297 0.4110 0.4440; 0.9997 0.0132 0.6923; 0.1349 0.2611 0.6913; 0.9989 0.1773 0.9434; 0.1856 0.4042 0.9608; 0.9889 0.5270 0.1851; 0.1500 0.7639 0.2322; 0.9699 0.6517 0.4538; 0.1401 0.9391 0.4443; 0.9959 0.4991 0.7123; 0.1480 0.7626 0.7149; 0.9917 0.6710 0.9276; 0.1462 0.9388 0.9401; 0.3422 0.0017 0.2352; 0.5047 0.2397 0.2294; 0.3279 0.1922 0.4619; 0.5302 0.4080 0.4609; 0.3346 0.9759 0.7047; 0.5233 0.2339 0.6888; 0.3238 0.1727 0.9435; 0.4937 0.4317 0.9462; 0.3521 0.4822 0.2192; 0.5145 0.7751 0.1839; 0.3517 0.6800 0.4669; 0.5352 0.9039 0.4479; 0.3113 0.4879 0.6955; 0.5282 0.7517 0.6940; 0.3384 0.6575 0.9814; 0.5033 0.8917 0.9314; 0.6767 0.0005 0.2132; 0.8342 0.2244 0.1880; 0.6765 0.1592 0.4521; 0.8314 0.4103 0.4653; 0.6746 0.9990 0.6993; 0.8328 0.2499 0.6953; 0.6806 0.1751 0.9314; 0.8031 0.4027 0.9447; 0.6471 0.4854 0.1883; 0.8517 0.7696 0.2023; 0.6739 0.6628 0.4623; 0.8395 0.9170 0.4545; 0.6942 0.5136 0.6952; 0.8339 0.7589 0.7036; 0.6511 0.6520 0.9446; 0.8569 0.9386 0.9295"}}, "run_times": ["one phase's search with PET-MAD, and its r²SCAN+rVV10 relaxations in our DFT code, 2 runs (96 atoms): 214 to 396 s each on 4 vCPUs (AMD EPYC).", "one phase's r²SCAN+rVV10 relaxations in our DFT code as a clamped film, with starts and steps from PET-MAD (96 atoms): 302 s on 8 vCPUs (Intel Xeon).", "r²SCAN+rVV10 relaxations and responses to fields and strains, for 1 phase, in our DFT code (96 atoms): 3,834 s on 16 vCPUs (AMD EPYC).", "the phases relaxed again in r²SCAN, in our DFT code, with steps from PET-MAD (96 atoms): 149 s on 8 vCPUs (Intel Xeon).", "r²SCAN relaxations and responses to fields and strains, for 1 phase, in our DFT code (96 atoms): 6,993 s on 16 vCPUs (Intel Xeon).", "the phases relaxed again in PBEsol, in our DFT code, with steps from PET-MAD (96 atoms): 174 s on 8 vCPUs (Intel Xeon).", "PBEsol relaxations and responses to fields and strains, for 1 phase, in our DFT code (96 atoms): 3,237 s on 16 vCPUs (AMD EPYC).", "the phases relaxed again in LDA, in our DFT code, with steps from PET-MAD (96 atoms): 220 s on 8 vCPUs (Intel Xeon).", "LDA relaxations and responses to fields and strains, for 1 phase, in our DFT code (96 atoms): 5,155 s on 16 vCPUs (Intel Xeon).", "HSE06 single points in our DFT code, with a search for lower electronic states (96 atoms): 427 s on 16 vCPUs (Intel Xeon)."]}